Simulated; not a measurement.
{"formula": "Cr2SiO6", "space_group": "Pnnm", "property": "Bader charges", "method": {"name": "r²SCAN+U (U = 1 eV on Cr), with Bader's analysis of the density", "program": "our DFT code", "known_error": "In our tests on over 100 crystals, our DFT code's and VASP's mean charges of an element differed by 0.01 e in the median, and by about 0.3 e at most, in perchlorates, where our DFT code's match a calculation with all the electrons."}, "notes": ["Sites are numbered by element in the order of the structure's list, and are given only where an element's atoms differ by 0.05 e or more.", "A Bader charge is not an oxidation state: in a salt it's usually smaller, and in an alloy it also counts how the atoms share the space.", "Our own script averages the atoms' charges, and gives any maximum of the density on a bond between two like atoms of a non-metal or metalloid to those atoms.", "Electrons between the atoms, as in an electride, count as an atom's unless the density has a maximum there.", "The remaining notes are on the crystal's structure and ground state.", "r²SCAN+U can choose the wrong magnetic order, or give one to a crystal that really has none."], "caution": "The crystal's structure or ground state is in some doubt; see the notes after the results.", "values": {"mean_charges_e": {"Cr": 2.07, "Si": 3.33, "O": -1.25}, "charges_of_unlike_sites_e": {"O1": -1.28, "O2": -1.23}, "mean_basin_volumes_Å3": {"Cr": 6.9, "Si": 2.5, "O": 11.5}}, "structure": {"cell": {"a": 4.515, "b": 4.783, "c": 7.898}, "sites": [["Cr", "4e", 0, 0, 0.1885], ["Si", "2c", 0, 0.5, 0], ["O", "4g", 0.1906, 0.1857, 0], ["O", "8h", 0.2216, 0.6539, 0.163]], "relaxed_in": "r²SCAN+U (U = 1 eV on Cr)", "starting_structure": "a calculated one from the Open Quantum Materials Database"}, "ground_state": {"method": "r²SCAN+U", "program": "our DFT code", "energy_above_hull_meV_per_atom": 95, "magnetic_order": "ferromagnetic"}, "notes_on_the_results": {"notes": ["The remaining notes are on the crystal's structure and ground state.", "The crystal comes out as a metal with its U, which suits insulators: a U favours moments, and an order of charges or orbitals that would open a gap can be missed."]}, "run_times": {"this_property": ["Our DFT code, r²SCAN+U single point with Bader charges (18 atoms, 576 k-points, spin-polarised): 37 s on 16 vCPUs (AMD EPYC)."]}}